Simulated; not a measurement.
{"material": "amorphous Mo₆₇Nb₃₃", "family": "amorphous metals", "design": {"base": "Mo", "second": "Nb", "second_percent": 33, "third": null, "third_percent": 0, "fourth": null, "fourth_percent": 0}, "nominal_atomic_percent": {"Mo": 67.0, "Nb": 33.0}, "method": "The learned potential PET-MAD-S 1.6 cooled 6 melts of about 100 atoms (starting temperature 2100 to 2500 K) at 51 to 59 K/ps, with its pressure corrected to DFT's, to 45% of their starting temperature, and then to 300 K in a few ps. r²SCAN then relaxed each glass's atoms and volume at 0 K. So fast a quench leaves more disorder than a real glass has, and the composition may really crystallise or unmix. VASP then calculated the cells in r²SCAN at one k-point, without spin. A cell counts as relaxed if no force is over 0.15 eV/Å. For the moduli, our DFT code relaxed the atoms of each cell further, to a tolerance of 0.01 eV/Å, in r²SCAN at one k-point, at VASP's volume and with spin treated as in VASP. In the cells that gave moduli, no atom moved by more than 0.05 Å. Our DFT code then relaxed the atoms again under each of six strains, at ±1%. A cell gives no moduli if an atom then moves by over 0.15 Å. The cells that stay elastic may be stiffer than the others. A standard error from two or three cells can be far too small. One k-point is coarse for a metal, so a finer mesh could move the moduli either way. The moduli are Voigt's averages, an upper bound. Neighbours are counted within the mean of their solid-angle shells, and their means are over the atoms. The mean bond length averages each kind of bond's median. The formation energy is from the elements' crystals and molecules, whose runs had their own cutoff and k-meshes, with no correction.", "check_against_measurements": {"summary": "Against measurements on amorphous metals, this method's mean error, and its root-mean-square error in a change, were: density 3% high and 9% (31 cases); Young's modulus 9% low and 17% (58 cases, and 2 with no value). Over amorphous materials of all sorts, they were 1% high and 2% for 50 bond lengths, and 1% high and 13% for 53 coordination numbers. No formation energy or thermal conductivity was compared. Magnetisations were compared almost only for alloys rich in Fe, Co and Ni. The spins start parallel, so a dilute alloy can keep a moment here and really be no ferromagnet, as Co₄₅Y₅₅ did, with 0.12 T. Moduli for which DFT relaxed the atoms under strain, as here, weren't compared with measurements. In those that were, a learned potential proposed how the atoms shift, which relaxes them less fully, and so gives stiffer values. So this record's method is probably further below measured moduli, on average, than that comparison shows.", "properties": {"density": {"bar": "missed, with an error in a change of 9%, against a bar of 5.5% and 80% for predicting no change", "least_change_taken_as_resolved": "10%"}, "Young's modulus": {"bar": "unchecked", "least_change_taken_as_resolved": "22%"}}}, "density_g_per_cm3": {"mean": 9.324, "standard_error": 0.008, "cells": 4}, "youngs_modulus_gpa": {"mean": 110.949, "standard_error": 7.455, "cells": 3}, "mean_coordination": {"mean": 12.89, "standard_error": 0.035, "cells": 4}, "mean_bond_length_angstrom": {"mean": 2.933, "standard_error": 0.007, "cells": 4}, "formation_energy_ev_per_atom": {"mean": 0.265, "standard_error": 0.005, "cells": 4}, "reuss_lower_bound_on_youngs_modulus_gpa": 83.269, "neighbours": {"Mo": {"Mo": {"number": 8.097, "median_distance_angstrom": 2.883}, "Nb": {"number": 4.59, "median_distance_angstrom": 2.952}}, "Nb": {"Mo": {"number": 9.318, "median_distance_angstrom": 2.952}, "Nb": {"number": 3.985, "median_distance_angstrom": 3.055}}}, "notes_on_the_results": {"remarks": ["4 of the 6 melts showed Bragg peaks at first, and ended amorphous only when cooled again, faster.", "2 of the 6 melts ended with crystallites or stacked layers, and are left out.", "Cell 6 gave no elastic constants. An atom moved by over 0.15 Å under a strain of 1%, which doesn't count as elastic."]}, "run_times": ["tight r²SCAN relaxation in our DFT code, 4 runs (97 to 103 atoms): 76 to 121 s each on 16 vCPUs (AMD EPYC, Intel Xeon).", "r²SCAN relaxations in our DFT code at a strain of each sign, 19 runs (97 to 103 atoms): 68 to 254 s each on 16 vCPUs (AMD EPYC, Intel Xeon)."]}